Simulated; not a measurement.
{"formula": "FrGdZnSe3", "space_group": "Cmcm", "property": "refractive index and optical absorption", "method": {"name": "r²SCAN+rVV10 by independent particles, moved to HSE06's gap, without excitons, local fields, phonons or spin–orbit coupling", "program": "dft", "known_error": "We have no test on magnets, and in our tests on 54 other crystals with direct gaps over 1.2 eV, it missed the refractive index measured below the gap by 3% on average."}, "notes": ["In a magnet one shift for all transitions is crude, and those within an ion's own shell, which colour many such crystals, are missing. r²SCAN+rVV10 misplaces the f levels of Gd, so the transitions from or to them are unreliable.", "Spin–orbit coupling, which is left out, narrows the band gap by an estimated 0.11 eV, and may move the onsets by as much.", "The onsets share the error of HSE06's gap. In our tests on 150 semiconductors to which it gave 1 to 4 eV, HSE06 missed the measured gap by 0.3 eV on average, and was up to about 1 eV too narrow in ionic ones.", "The remaining notes are on the crystal's structure and ground state.", "Nearly all the compounds of Fr from which the hull is built are copies of like elements' compounds, so a missing competing phase is likelier than usual.", "The gap in r²SCAN+rVV10 is typically 20 to 30% too narrow, by our tests.", "With spin–orbit coupling a gap in r²SCAN+rVV10 is usually too narrow, so it needn't be nearer the real one than the gap without.", "r²SCAN+rVV10 can choose the wrong magnetic order, or give one to a crystal that really has none."], "caution": "The crystal's structure or ground state is in some doubt; see the notes after the results.", "structure": {"cell": {"a": 4.167, "b": 16.111, "c": 11.011}, "sites": [["Fr", "4c", 0, 0.26, 0.25], ["Gd", "4a", 0, 0, 0], ["Zn", "4c", 0, 0.5406, 0.25], ["Se", "4c", 0, 0.948, 0.25], ["Se", "8f", 0, 0.3825, 0.5602]], "relaxed_in": "r²SCAN+rVV10", "starting_structure": "a guess, made by putting other elements into another crystal's structure, with its cell estimated from like compounds, by learned potentials and a fit to DFT's volumes"}, "values": {"refractive_index_at_long_wavelengths": 2.32, "electronic_permittivity": 5.36, "refractive_index_at_589_nm": 2.46, "refractive_index_at_589_nm_by_polarisation": {"along a": 2.5, "along b": 2.36, "along c": 2.51}, "birefringence_at_long_wavelengths": 0.113, "birefringence_at_589_nm": 0.147, "abbe_number": 12, "onset_of_direct_absorption_at_1_per_μm_eV": 3.16, "onset_above_band_gap_eV": 0.16, "onset_of_direct_absorption_at_10_per_μm_eV": 3.47, "direct_absorption_at_589_nm_per_μm": 0, "efficiency_of_an_ideal_solar_cell_0.5_μm_thick_by_direct_absorption_percent": 3.1}, "ground_state": {"method": "r²SCAN+rVV10", "program": "dft", "energy_above_hull_meV_per_atom": 0, "magnetic_order": "antiferromagnetic"}, "notes_on_the_results": {"notes": ["Every transition is moved up by 0.48 eV, which makes the least direct gap 3.00 eV, as in HSE06. That is also its band gap.", "The transition across r²SCAN+rVV10's least direct gap is weak: its Kane energy 2|p|²/m is 0.42 eV, as a mean over polarisations (1.3 along a, 0.00 along b and 0.00 along c). The first transition at that point whose mean Kane energy is 1 eV or more lies 0.12 eV higher.", "The polarisations' onsets lie close together: their spread, from where one reaches 1 per μm to where all do, is 0.06 eV.", "Up to 10 eV, the mean ε₂, smoothed by 0.1 eV, has peaks of 6.5 at 4.6 eV, 7.3 at 5.4 eV and 7.2 at 6.6 eV.", "Sunlight (AM1.5G) offers 1.9 mA/cm² above the band gap of 3.00 eV, of which a film 500 nm thick on a mirror, with no reflection at its front, absorbs 1.2. With only the radiative loss of a perfect absorber with that gap, a film's efficiency would be 3.1%.", "The remaining notes are on the crystal's structure and ground state.", "The ground state's band edges weren't searched for again with spin–orbit coupling, so its gap with that may be too wide."]}, "run_times": {"this_property": ["HSE06 single point with band energies (24 atoms, 6 k-points, bands at 3 k-points, spin-polarised): 72 s on 32 vCPUs (Intel Xeon).", "PBEsol+U single point (24 atoms, 4 k-points, spin-polarised): 63 s on 4 vCPUs (Intel Xeon).", "HSE06 single point (24 atoms, 6 k-points, spin-polarised): 39 s on 32 vCPUs (Intel Xeon).", "r²SCAN+rVV10 single point with independent-particle optics, 2 runs (24 atoms, 72 k-points, spin-polarised): 4.6 min (1 k-point for the optics, 102 empty bands) and 2.1 h (177 empty bands, k·p interpolation between the k-points) on 16 vCPUs (Intel Xeon).", "Together these used 35 vCPU-hours."]}}